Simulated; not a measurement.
{"series": "A metal's adatom takes a ligand from the terrace and desorbs (the metal and its face: Mo on Mo(110); the element that it takes: F; the atoms of that element that it already has: 3; the atoms of that element on the cell's terrace: 9)", "what_changes": "its other ligands, which are O atoms", "about": "These values are gathered from the members' own records, and the series may have further members that aren't given here. A pair of members is compared in the methods that have both. The methods disagree on it if two put it in opposite orders, each by more than any stated margin, and it's otherwise too close to tell if one is within that margin. Signs are counted likewise. A percentage is null where the mean size is within the margin. Agreement between methods doesn't show that they're right.", "quantities": [{"quantity": "the barrier to the ligand's uptake, from the lowest earlier minimum, in eV", "methods_and_checks": ["Plane-wave PAW DFT on slabs in the DFT code, with no zero-point terms. A learned potential proposed the structures, r²SCAN+rVV10 converged them, and any other method is a single point on those. This sort of step hasn't been checked against measurements. In a related check of 14 measured bonds of H, O, Cl and I atoms to metals, r²SCAN+rVV10 overbound by a mean 12% (28% in the four with a halogen), where RPBE erred by 5%. RPBE has no dispersion term, so can put a state that dispersion binds, as it does a large adsorbed molecule, far too high. The methods' agreement is therefore also counted without it. Each member's path starts from just one arrangement. So a difference of several tenths of an eV, or as much as a barrier itself, may only reflect the side from which the ligand comes, or a missed path."], "members": [{"member": "0", "note": "Its own record lists a doubt. Its saddle is very loose, or another motion's. It counts from a form of the surface 0.10 eV below the prepared one. At the barrier's saddle another adsorbed F moves most. Its path ends 0.26 eV above the lowest adsorbed product found. The new bond forms over another saddle than the barrier's, which r²SCAN+rVV10 puts at +0.47 eV from the surface before the step.", "r²SCAN+rVV10": 0.48, "rev-vdW-DF2": 0.52, "RPBE": 0.68}, {"member": "1", "note": "Its own record lists a doubt. It counts from a form of the surface 0.14 eV below the prepared one. One of its adsorbed product's ligands still sits in a hollow of the terrace. Its path ends 0.19 eV above the lowest adsorbed product found.", "r²SCAN+rVV10": 0.75, "rev-vdW-DF2": 0.75, "RPBE": 0.9}], "agreement": {"margin": 0.03, "all methods but RPBE": {"on_each_member's_sign": {"agree": 2, "disagree": 0}, "on_each_pair's_order": {"agree": 1, "disagree": 0}}, "all methods": {"on_each_member's_sign": {"agree": 2, "disagree": 0}, "on_each_pair's_order": {"agree": 1, "disagree": 0}}, "rev-vdW-DF2 against r²SCAN+rVV10": {"on_each_member's_sign": {"agree": 2, "disagree": 0}, "on_each_pair's_order": {"agree": 1, "disagree": 0}, "mean_difference": 0.02, "mean_absolute_difference_as_percent_of_the_mean_size": 3.3, "mean_absolute_difference_in_changes_between_members_as_percent_of_their_mean_size": 14.8}, "RPBE against r²SCAN+rVV10": {"on_each_member's_sign": {"agree": 2, "disagree": 0}, "on_each_pair's_order": {"agree": 1, "disagree": 0}, "mean_difference": 0.175, "mean_absolute_difference_as_percent_of_the_mean_size": 28.5, "mean_absolute_difference_in_changes_between_members_as_percent_of_their_mean_size": 18.5}}}, {"quantity": "the reaction energy of the ligand's uptake, to the lowest adsorbed product found, in eV", "methods_and_checks": ["Plane-wave PAW DFT on slabs in the DFT code, with no zero-point terms. A learned potential proposed the structures, r²SCAN+rVV10 converged them, and any other method is a single point on those. This sort of step hasn't been checked against measurements. In a related check of 14 measured bonds of H, O, Cl and I atoms to metals, r²SCAN+rVV10 overbound by a mean 12% (28% in the four with a halogen), where RPBE erred by 5%. RPBE has no dispersion term, so can put a state that dispersion binds, as it does a large adsorbed molecule, far too high. The methods' agreement is therefore also counted without it."], "members": [{"member": "0", "note": "Its own record lists a doubt. It counts from a form of the surface 0.10 eV below the prepared one.", "r²SCAN+rVV10": -0.33, "rev-vdW-DF2": -0.23, "RPBE": -0.12}, {"member": "1", "note": "Its own record lists a doubt. It counts from a form of the surface 0.14 eV below the prepared one. One of its adsorbed product's ligands still sits in a hollow of the terrace.", "r²SCAN+rVV10": 0.54, "rev-vdW-DF2": 0.44, "RPBE": 0.41}], "agreement": {"margin": 0.03, "all methods but RPBE": {"on_each_member's_sign": {"agree": 2, "disagree": 0}, "on_each_pair's_order": {"agree": 1, "disagree": 0}}, "all methods": {"on_each_member's_sign": {"agree": 2, "disagree": 0}, "on_each_pair's_order": {"agree": 1, "disagree": 0}}, "rev-vdW-DF2 against r²SCAN+rVV10": {"on_each_member's_sign": {"agree": 2, "disagree": 0}, "on_each_pair's_order": {"agree": 1, "disagree": 0}, "mean_difference": 0.0, "mean_absolute_difference_as_percent_of_the_mean_size": 23.0, "mean_absolute_difference_in_changes_between_members_as_percent_of_their_mean_size": 23.0}, "RPBE against r²SCAN+rVV10": {"on_each_member's_sign": {"agree": 2, "disagree": 0}, "on_each_pair's_order": {"agree": 1, "disagree": 0}, "mean_difference": 0.04, "mean_absolute_difference_as_percent_of_the_mean_size": 39.1, "mean_absolute_difference_in_changes_between_members_as_percent_of_their_mean_size": 39.1}}}, {"quantity": "the desorption energy of the lowest adsorbed product found, in eV", "methods_and_checks": ["Plane-wave PAW DFT on slabs in the DFT code, with no zero-point terms. A learned potential proposed the structures, r²SCAN+rVV10 converged them, and any other method is a single point on those. This sort of step hasn't been checked against measurements. In a related check of 14 measured bonds of H, O, Cl and I atoms to metals, r²SCAN+rVV10 overbound by a mean 12% (28% in the four with a halogen), where RPBE erred by 5%. RPBE has no dispersion term, so can put a state that dispersion binds, as it does a large adsorbed molecule, far too high. The methods' agreement is therefore also counted without it."], "members": [{"member": "0", "note": "Its own record lists a doubt.", "r²SCAN+rVV10": 4.28, "rev-vdW-DF2": 3.96, "RPBE": 2.18}, {"member": "1", "note": "Its own record lists a doubt. One of its adsorbed product's ligands still sits in a hollow of the terrace.", "r²SCAN+rVV10": 3.78, "rev-vdW-DF2": 3.01, "RPBE": 1.09}], "agreement": {"margin": 0.03, "all methods but RPBE": {"on_each_member's_sign": {"agree": 2, "disagree": 0}, "on_each_pair's_order": {"agree": 1, "disagree": 0}}, "all methods": {"on_each_member's_sign": {"agree": 2, "disagree": 0}, "on_each_pair's_order": {"agree": 1, "disagree": 0}}, "rev-vdW-DF2 against r²SCAN+rVV10": {"on_each_member's_sign": {"agree": 2, "disagree": 0}, "on_each_pair's_order": {"agree": 1, "disagree": 0}, "mean_difference": -0.545, "mean_absolute_difference_as_percent_of_the_mean_size": 13.5, "mean_absolute_difference_in_changes_between_members_as_percent_of_their_mean_size": 90.0}, "RPBE against r²SCAN+rVV10": {"on_each_member's_sign": {"agree": 2, "disagree": 0}, "on_each_pair's_order": {"agree": 1, "disagree": 0}, "mean_difference": -2.39, "mean_absolute_difference_as_percent_of_the_mean_size": 59.4, "mean_absolute_difference_in_changes_between_members_as_percent_of_their_mean_size": 118.0}}}, {"quantity": "the reaction energy, to the product in the gas, in eV", "methods_and_checks": ["Plane-wave PAW DFT on slabs in the DFT code, with no zero-point terms. A learned potential proposed the structures, r²SCAN+rVV10 converged them, and any other method is a single point on those. This sort of step hasn't been checked against measurements. In a related check of 14 measured bonds of H, O, Cl and I atoms to metals, r²SCAN+rVV10 overbound by a mean 12% (28% in the four with a halogen), where RPBE erred by 5%. RPBE has no dispersion term, so can put a state that dispersion binds, as it does a large adsorbed molecule, far too high. The methods' agreement is therefore also counted without it."], "members": [{"member": "0", "note": "Its own record lists a doubt. It counts from a form of the surface 0.10 eV below the prepared one.", "r²SCAN+rVV10": 3.95, "rev-vdW-DF2": 3.73, "RPBE": 2.07}, {"member": "1", "note": "Its own record lists a doubt. It counts from a form of the surface 0.14 eV below the prepared one. One of its adsorbed product's ligands still sits in a hollow of the terrace.", "r²SCAN+rVV10": 4.31, "rev-vdW-DF2": 3.46, "RPBE": 1.5}], "agreement": {"margin": 0.03, "all methods but RPBE": {"on_each_member's_sign": {"agree": 2, "disagree": 0}, "on_each_pair's_order": {"agree": 0, "disagree": 1}}, "all methods": {"on_each_member's_sign": {"agree": 2, "disagree": 0}, "on_each_pair's_order": {"agree": 0, "disagree": 1}}, "rev-vdW-DF2 against r²SCAN+rVV10": {"on_each_member's_sign": {"agree": 2, "disagree": 0}, "on_each_pair's_order": {"agree": 0, "disagree": 1}, "mean_difference": -0.535, "mean_absolute_difference_as_percent_of_the_mean_size": 13.0, "mean_absolute_difference_in_changes_between_members_as_percent_of_their_mean_size": 175.0}, "RPBE against r²SCAN+rVV10": {"on_each_member's_sign": {"agree": 2, "disagree": 0}, "on_each_pair's_order": {"agree": 0, "disagree": 1}, "mean_difference": -2.34, "mean_absolute_difference_as_percent_of_the_mean_size": 56.8, "mean_absolute_difference_in_changes_between_members_as_percent_of_their_mean_size": 258.3}}}]}